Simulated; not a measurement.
{"formula": "CaFe3Al9", "space_group": "C2/m", "property": "relaxed structure and formation energy", "method": {"name": "r²SCAN", "program": "dft", "known_error": "On magnetic metals in our tests, it missed measured formation enthalpies by 0.08 eV per atom and volumes by 2% on average. Its competing phases and elements may have used any of our builds. Put on one zero, their energies agreed within 0.13 meV per atom in nine of ten, but about one magnetic run in fifty ended in another state."}, "notes": ["A learned potential took the relaxation's first steps, and DFT finished it. No distortion of lower symmetry was looked for, except any that an order of spins or orbitals brings, so the crystal may be unstable against one.", "The hull is built from a list of measured and predicted phases of these elements, in the same method. Most of those were relaxed by a learned potential and then loosely by DFT, which in a few left the potential's cell as it was.", "In our tests the cohesive energies of 22 transition metals missed by 0.4 eV per atom on average, and a compound carries its elements' errors in proportion.", "The states at the Fermi level are averaged over about 0.1 eV.", "A label such as Fe1 counts that element's sites, in the structure's order.", "The formation energy is relative to fcc Ca, ferromagnetic bcc Fe and fcc Al.", "Our list of phases has no other structure of this formula, so none was compared.", "r²SCAN puts the magnetic metals Cr, Fe and Co too low in energy beside many of their compounds, so one that has been made can seem unstable, most of all where that element is among its competing phases. In our tests, the formation energies of CoSb, Co₂P, Zr₂Co, HfCo₂, FeGe, FeSi and Cr₃Si lay about 0.1 to 0.2 eV per atom above measured ones, but those of Pt's alloys with Cr or Fe (CrPt₃, FePt, FePt₃ and Fe₃Pt) lay about as far below.", "r²SCAN can give a metal moments that are too large, or that the real one lacks, and can choose the wrong order."], "values": {"formation_energy_eV_per_atom": -0.271, "energy_above_hull_meV_per_atom": 1, "cohesive_energy_eV_per_atom": 3.99, "band_gap_eV": 0.0, "states_at_fermi_level_per_eV_per_atom": 0.34, "unenhanced_sommerfeld_coefficient_mJ_per_K2_per_mol_of_atoms": 0.81, "density_g_per_cm3": 3.77, "volume_Å3_per_atom": 15.24, "magnetic_order": "ferromagnetic", "kind_of_order_is_decided_in_this_method": true, "net_moment_μB_per_formula_unit": 5.1, "dimensions_of_bonding": 3, "is_polar": false, "nearest_neighbours_Å": {"Fe–Al": 2.5, "Ca–Al": 3.08}, "neighbours": {"Ca": "14 Al at 3.08 to 3.34 Å and 6 Fe (2 at 3.39 and 4 at 3.40 Å)", "Fe1": "10 Al (2 at 2.51, 4 at 2.55 and 4 at 2.76 Å) and 2 Ca at 3.39 Å [icosahedron]", "Fe2": "8 Al at 2.50 to 2.65 Å, 2 Fe at 2.51 Å and 2 Ca at 3.40 Å [icosahedron]", "Al1": "2 Fe at 2.51 Å, 8 Al (4 at 2.65 and 4 at 2.75 Å) and 2 Ca at 3.34 Å [icosahedron]", "Al2": "3 Fe (1 at 2.50, 1 at 2.54 and 1 at 2.55 Å), 7 Al at 2.65 to 2.90 Å and 2 Ca at 3.17 and 3.23 Å [distorted icosahedron]", "Al3": "3 Fe (1 at 2.60, 1 at 2.65 and 1 at 2.76 Å), 10 Al at 2.65 to 3.24 Å and 1 Ca at 3.08 Å"}, "lowest_mixture_of_other_formulas": [{"formula": "Fe4Al13", "space_group": "C2/m", "share_of_atoms": 0.467, "formation_energy_eV_per_atom": -0.221, "structure_is_from": "the Materials Project"}, {"formula": "CaFe4Al8", "space_group": "I4/mmm", "share_of_atoms": 0.393, "formation_energy_eV_per_atom": -0.301, "structure_is_from": "the Materials Project"}, {"formula": "CaAl2", "space_group": "Fd-3m", "share_of_atoms": 0.14, "formation_energy_eV_per_atom": -0.363, "structure_is_from": "the Materials Project"}], "energy_above_that_mixture_meV_per_atom": 1}, "structure": {"cell": {"a": 5.023, "b": 12.634, "c": 6.683, "beta": 110.87}, "sites": [["Ca", "2a", 0, 0, 0], ["Fe", "2d", 0, 0.5, 0.5], ["Fe", "4e", 0.25, 0.25, 0], ["Al", "2c", 0, 0, 0.5], ["Al", "8j", 0.0955, 0.3853, 0.2181], ["Al", "8j", 0.1714, 0.177, 0.3384]], "relaxed_in": "r²SCAN", "before_relaxation": {"source": "a calculated one, made by putting other elements into a structure from the Materials Project or the Crystallography Open Database and relaxing it with the learned potential PET-OMat", "space_group": "C2/m", "cell": {"a": 5.049, "b": 12.583, "c": 6.698, "beta": 111.36}, "sites": [["Ca", "2a", 0, 0, 0], ["Fe", "2d", 0, 0.5, 0.5], ["Fe", "4e", 0.25, 0.25, 0], ["Al", "2c", 0, 0, 0.5], ["Al", "8j", 0.0939, 0.3866, 0.2155], ["Al", "8j", 0.1742, 0.1768, 0.3347]]}}, "run_times": {"relaxation_and_ground_state": ["The learned potential PET-OMat, first guess at the structure, which DFT may not use (13 atoms): 12 s on 4 vCPUs (AMD EPYC).", "r²SCAN single point, 7 runs (13 atoms): from 9 s (48 k-points, spin-polarised) to 76 s (640 k-points, spin-polarised) on 4 vCPUs, summing to 2.9 min.", "r²SCAN single point, 16 runs (spin-polarised): from 8 s (13 atoms, 270 k-points, light settings) to 3.6 min (52 atoms, 160 k-points) on 16 vCPUs, summing to 9.8 min.", "r²SCAN single point, 4 runs (spin-polarised): from 3 s (13 atoms, 240 k-points, light settings) to 4 s (26 atoms, 120 k-points, light settings) on one H100 GPU, summing to 15 s.", "r²SCAN relaxation, 3 runs (spin-polarised): from 15 s (13 atoms, 240 k-points, 6 steps) to 83 s (52 atoms, 60 k-points, 5 steps) on 16 vCPUs (AMD EPYC), summing to 2.2 min.", "r²SCAN relaxation (26 atoms, 96 k-points, spin-polarised, 5 steps): 6 s on one H100 GPU.", "r²SCAN single point (13 atoms, 240 k-points, spin-polarised, light settings): 15 s on one H100 GPU.", "r²SCAN single point (26 atoms, 144 k-points, spin-polarised, light settings): 39 s on 16 vCPUs (AMD EPYC).", "r²SCAN relaxation, with its SCF unconverged (26 atoms, 90 k-points, spin-polarised): 1.9 min on 16 vCPUs (AMD EPYC).", "r²SCAN relaxation (26 atoms, 90 k-points, spin-polarised, 5 steps): 10 min on 16 vCPUs (AMD EPYC).", "r²SCAN single point with band energies (13 atoms, 640 k-points, bands at 338 k-points, spin-polarised): 31 s on 16 vCPUs (AMD EPYC).", "Together these used 7.0 vCPU-hours and 35 s of an H100."]}}